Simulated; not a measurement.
{"formula": "K2SO4", "space_group": "Pnma", "property": "the optical frequencies, with the atoms that move in each", "method": {"name": "lattice dynamics at Γ, starting from the crystal as relaxed in PBE", "program": "our DFT code", "run_in": "PBE", "as_run": ["Our DFT code calculated the vibrations at Γ by perturbation theory in PBE, for the relaxed crystal."], "in_general": "The harmonic frequencies at the zone centre of the primitive cell are calculated in the ground state's own method and magnetic order, for a metal or an insulator. They leave out the longitudinal shift, anharmonicity and the rest of the zone, so they can't show that a crystal is stable. Against 15 or more crystals' measurements, r²SCAN's and HSE06's highest frequency was typically 2 or 3% off, more if soft. Our DFT code gives the force constants, or VASP the forces on displaced atoms, from which our own scripts take them. The scripts impose the crystal's symmetry and the acoustic sum rule, and find the modes."}, "notes": ["Our DFT code calculated the vibrations at Γ by perturbation theory in PBE, for the relaxed crystal."], "caution": "Some of these results are doubtful; see the notes after them.", "values": {"lowest_optical_vibration_at_Γ_in_cm⁻¹": 15, "highest_vibration_at_Γ_without_the_longitudinal_shift_in_cm⁻¹": 1116}, "structure": {"cell": {"a": 7.606, "b": 5.882, "c": 10.274}, "sites": [["K", "4c", 0.0047, 0.25, 0.202], ["K", "4c", 0.3265, 0.25, 0.9155], ["S", "4c", 0.27, 0.25, 0.5818], ["O", "4c", 0.1965, 0.25, 0.4456], ["O", "4c", 0.4659, 0.25, 0.5783], ["O", "8d", 0.2053, 0.0415, 0.6514]], "relaxed_in": "PBE", "starting_structure": "a measured one from the Crystallography Open Database"}, "notes_on_the_results": {"notes": ["Optical vibrations at Γ in cm⁻¹, each with the element that has the largest share of its kinetic energy: 15 (68% O), 37 (61% O), 51 (67% O), 59 (87% O), 61 (41% O), 63 (52% O), 70 (80% O), 74 (57% O), 76 (61% K), 81 (70% O), 84 (90% O), 87 (57% K), 88 (64% K), 90 (72% K), 92 (43% K), 94 (63% K), 96 (82% O), 97 (90% K), 99 (46% O), 100 (52% K), 101 (70% K), 102 (76% O), 106 (78% K), 107 (66% K), 107 (62% K), 108 (43% O), 112 (66% K), 114 (64% O), 117 (48% O), 118 (60% K), 118 (66% K), 118 (69% K), 123 (76% O), 126 (56% O), 126 (42% O), 128 (68% K), 131 (71% K), 136 (54% K), 138 (69% K), 140 (72% K), 142 (66% K), 149 (67% K), 153 (45% K), 163 (95% K), 167 (90% K), 416 (100% O), 418 (100% O), 418 (100% O), 418 (100% O), 422 (100% O), 423 (100% O), 425 (100% O), 425 (100% O), 574 (77% O), 576 (78% O), 576 (77% O), 577 (77% O), 577 (79% O), 578 (77% O), 579 (78% O), 580 (78% O), 582 (81% O), 583 (78% O), 586 (79% O), 591 (81% O), 928 (99% O), 928 (99% O), 929 (100% O), 929 (100% O), 1032 (54% O), 1043 (54% O), 1046 (55% O), 1047 (54% O), 1050 (54% O), 1051 (54% O), 1052 (54% O), 1075 (56% O), 1095 (55% O), 1097 (54% O), 1103 (55% O), 1116 (54% O). In a polar crystal these are the transverse frequencies.", "The lowest frequency is too near zero to tell whether the crystal would distort, since for such a vibration a real one under 20 cm⁻¹ can't be told from an imaginary one.", "Each element's frequency in cm⁻¹, if one of its atoms moved in every primitive cell, all in step, with the other atoms held, as a root mean square over sites and directions: K 114, S 771 and O 571. The root mean square of all the frequencies at Γ, with the three acoustic ones as zero, is 524 cm⁻¹."], "on_the_method": {"caveats": ["The lowest frequency is too near zero to tell whether the crystal would distort, since for such a vibration a real one under 20 cm⁻¹ can't be told from an imaginary one."]}}, "run_times": {"this_calculation": ["Our DFT code, PBE DFPT Γ-point phonons with their ground state (28 atoms, 24 k-points): 3.4 min on 16 vCPUs (Intel Xeon)."]}}